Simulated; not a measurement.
{"formula": "Cs2NpO4", "space_group": "I4/mmm", "property": "magnetic ground state among collinear orders", "method": {"name": "r²SCAN+U (U = 1 eV on Np)", "program": "dft", "known_error": "Our tests don't give its error for the magnetic order of a compound of Np or Pu, and it can choose the wrong order, or give one to a crystal that really has none."}, "notes": ["The moments are spins alone, and a site's is that within a sphere whose radius is about 0.4 of its atom's shortest bond.", "A label such as O2 counts that element's sites, in the structure's order.", "The values with spin–orbit coupling rest on a further run, with no atom moved and the spins started along c. All the others leave it out. A small change in an actinide's spin doesn't show that the coupling matters little.", "The moments on neptunium are the spins alone, without the orbital moment, which opposes the spin and is usually as large or larger. The real moments on neptunium, and their order, may be quite different, or they may vanish.", "With spin–orbit coupling a gap in r²SCAN+U is usually too narrow, so it needn't be nearer the real one than the gap without."], "caution": "Some of these results are doubtful; see the notes after them.", "structure": {"cell": {"a": 4.383, "c": 14.913}, "sites": [["Cs", "4e", 0, 0, 0.3457], ["Np", "2a", 0, 0, 0], ["O", "4c", 0, 0.5, 0], ["O", "4e", 0, 0, 0.1271]], "relaxed_in": "r²SCAN+U (U = 1 eV on Np)", "starting_structure": "a calculated one from the Materials Project"}, "values": {"magnetic_order": "antiferromagnetic", "kind_of_order_is_decided_in_this_method": true, "net_moment_μB_per_formula_unit": 0.0, "site_moments_μB": {"Np": [0.95, -0.95], "O2": [0.05, -0.05]}, "with_spin_orbit": {"sizes_of_spin_moments_μB": {"Np": 0.9}}, "without_it_on_the_same_k_points": {"sizes_of_spin_moments_μB": {"Np": 0.95}}, "list_of_orders": [{"order": "the ground state's order (spins opposed in all of the Np–Np pairs at 4.38 Å and half at 8.07 Å)", "energy_meV_per_magnetic_atom": -13.3}, {"order": "spins opposed in half of the Np–Np pairs at 4.38 Å and half at 8.07 Å", "energy_meV_per_magnetic_atom": -6.5}, {"order": "spins opposed in none of the Np–Np pairs at 4.38 Å and all at 8.07 Å", "energy_meV_per_magnetic_atom": -0.2}, {"order": "parallel spins", "energy_meV_per_magnetic_atom": 0}]}, "ground_state": {"method": "r²SCAN+U", "program": "dft", "energy_above_hull_meV_per_atom": 0}, "notes_on_the_results": {"notes": ["By their coarse meshes of k-points, the list's energies can be several meV off.", "Spins are opposed in all of the Np–Np pairs at 4.38 Å and in none at 6.20 Å. The spins form alternating (110) layers, 3.1 Å apart. The pairs that O bridges at over 140° are Np–O–Np at 4.38 Å (180°), all opposed.", "This is the lowest state found from five collinear starts. The list's distances and energies, per Np, are from rougher runs with fewer k-points, on the structure relaxed from parallel spins. With the full k-points, and relaxed only where that promised a gain, this state lies 13.3 meV per Np below parallel spins. Relaxing this order promised next to no gain, so its structure is the one to which the parallel start relaxed. The list leaves out the state without moments, which lies at +900.", "The electrons with a U may settle in several states, and this is the lowest that a search found in this cell."]}}